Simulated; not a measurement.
{"formula": "Ba2Pd3AgGa4", "space_group": "P-4m2", "property": "Bader charges", "method": {"name": "r²SCAN, with Bader's analysis of the density", "program": "our DFT code", "known_error": "In our tests on over 100 crystals, our DFT code's and VASP's mean charges of an element differed by 0.01 e in the median, and by about 0.3 e at most, in perchlorates, where our DFT code's match a calculation with all the electrons."}, "notes": ["Sites are numbered by element in the order of the structure's list, and are given only where an element's atoms differ by 0.05 e or more.", "A Bader charge is not an oxidation state: in a salt it's usually smaller, and in an alloy it also counts how the atoms share the space.", "Our own script averages the atoms' charges, and gives any maximum of the density on a bond between two like atoms of a non-metal or metalloid to those atoms.", "Electrons between the atoms, as in an electride, count as an atom's unless the density has a maximum there."], "structure": {"cell": {"a": 4.592, "c": 10.306}, "sites": [["Ba", "2g", 0, 0.5, 0.2494], ["Pd", "1a", 0, 0, 0], ["Pd", "2g", 0, 0.5, 0.6211], ["Ag", "1b", 0.5, 0.5, 0], ["Ga", "1c", 0.5, 0.5, 0.5], ["Ga", "1d", 0, 0, 0.5], ["Ga", "2g", 0, 0.5, 0.8783]], "relaxed_in": "r²SCAN", "starting_structure": "a calculated one from the Alexandria database"}, "values": {"mean_charges_e": {"Ba": 1.26, "Pd": -0.87, "Ag": -0.47, "Ga": 0.14}, "charges_of_unlike_sites_e": {"Pd1": -0.75, "Pd2": -0.94, "Ga1": 0.19, "Ga2": 0.19, "Ga3": 0.1}, "mean_basin_volumes_Å3": {"Ba": 25.3, "Pd": 24.0, "Ag": 21.8, "Ga": 18.3}}, "ground_state": {"method": "r²SCAN", "program": "our DFT code", "energy_above_hull_meV_per_atom": 53, "magnetic_order": "none"}, "run_times": {"this_property": ["Our DFT code, r²SCAN single point with Bader charges (10 atoms, 384 k-points): 47 s on 4 vCPUs (AMD EPYC)."]}}